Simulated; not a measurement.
{"formula": "ScNb5", "space_group": "Cmmm", "property": "orbital make-up of the electronic states", "method": {"name": "r²SCAN, with Löwdin's projections of the states", "program": "our DFT code", "known_error": "In our tests on 61 crystals, our DFT code and VASP agreed within 0.05 eV on a centre and 1 point on a share nine times in ten, but another choice of orbitals often changes a share by 10 to 60% of itself, and typically moves a centre by 0.1 eV, or by 0.3 for an early metal's d and 0.7 for a metal's p."}, "notes": ["Our DFT code projects the states on free atoms' orbitals, made orthogonal by Löwdin's method, and our own script averages over energy, so counts and shares are approximate.", "A shell's centre is the mean energy of the middle 80% of its filled states, over all its element's atoms, and its marks are the means around their 10% and 90% points. Its count includes its share of the bonds, so a formally empty shell has one too.", "Energies are from the Fermi level, and states are counted down to −17 eV. A shell may have gaps between its marks, so its centre is a mean and needn't be a level. Weight in a distant band can pull a mark far out, and the centre too.", "Densities of states are of both spins, and are converged to about 5%, except beside narrow peaks and in dips. Those at the Fermi level are averaged over about 0.1 eV, so beside a steep edge they take in its tail.", "The rest of the states lies in shells that aren't named, such as most elements' outer s, or in no orbital, as between the atoms. Most metals' empty p shells aren't projected on, so their neighbours' counts and shares take in part of that weight.", "The d shell of Sc is wide enough to take in part of the neighbours' states, so its weight in the filled states and at the Fermi level can be too high."], "structure": {"cell": {"a": 4.882, "b": 13.826, "c": 3.341}, "sites": [["Sc", "2a", 0, 0, 0], ["Nb", "2c", 0.5, 0, 0.5], ["Nb", "4i", 0, 0.3356, 0], ["Nb", "4j", 0, 0.1798, 0.5]], "relaxed_in": "r²SCAN", "starting_structure": "a calculated one from the Alexandria database"}, "values": {"filled_shells": {"Sc 3d": {"electrons_per_atom": 1.8, "centre_eV": -1.28, "lower_mark_eV": -2.9, "upper_mark_eV": -0.2}, "Nb 4d": {"electrons_per_atom": 4.3, "centre_eV": -1.63, "lower_mark_eV": -3.1, "upper_mark_eV": -0.4}}, "states_at_the_fermi_level_per_eV_per_atom": 1.22, "mean_states_per_eV_per_atom_in_ranges_from_the_fermi_level": {"−1.5 to 0 eV": 1.47, "−0.3 to 0 eV": 1.27, "0 to 0.3 eV": 1.1, "0 to 1.5 eV": 0.84}, "shares_at_the_fermi_level_percent": {"Nb 4d": 72, "Sc 3d": 13, "the rest": 15}, "states_at_the_fermi_level_per_eV_per_atom_of_its_element": {"Sc 3d": 0.96, "Nb 4d": 1.06}}, "ground_state": {"method": "r²SCAN", "program": "our DFT code", "energy_above_hull_meV_per_atom": 104, "magnetic_order": "none"}, "notes_on_the_results": {"notes": ["Within 1.5 eV of the Fermi level the density of states, per eV and atom and averaged over about 0.1 eV, is highest (1.86) at −1.30 eV. It stays above half of that from −1.63 to +0.72 eV, which reaches beyond those 1.5 eV. Within 1.5 eV of the Fermi level it is lowest (0.46) at +1.30 eV."]}, "run_times": {"this_property": ["Our DFT code, r²SCAN single point with density of states (6 atoms, 704 k-points, 3,920-point k-mesh for the density of states): 18 s on 16 vCPUs (AMD EPYC)."]}}